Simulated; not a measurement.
{"formula": "NaCaTlSn", "space_group": "F-43m", "property": "Mössbauer parameters", "of": {"nucleus": "119Sn"}, "method": {"name": "r²SCAN", "program": "dft", "known_error": "In our tests its isomer shifts missed 27 measured ones by 0.12 mm/s on average, and its splittings were typically a quarter off, and too large for tin(II)."}, "notes": ["The parameters are for atoms at rest. Velocities are for the γ ray of 23.87 keV.", "The isomer shift is against CaSnO₃ or SnO₂, from the density at the nucleus by a straight line that is fitted to the measured shifts of 27 sites. How well it ranks similar crystals hasn't been tested.", "The values leave out spin–orbit coupling.", "The remaining notes are on the crystal's structure and ground state.", "With spin–orbit coupling a gap in r²SCAN is usually too narrow, so it needn't be nearer the real one than the gap without."], "caution": "The crystal's structure or ground state is in some doubt; see the notes after the results.", "structure": {"cell": {"a": 7.627}, "sites": [["Na", "4a", 0, 0, 0], ["Ca", "4b", 0.5, 0.5, 0.5], ["Tl", "4c", 0.25, 0.25, 0.25], ["Sn", "4d", 0.75, 0.75, 0.75]], "relaxed_in": "r²SCAN", "starting_structure": "a calculated one from the Alexandria database"}, "values": {"sites": {"Sn": {"isomer_shift_mm_per_s": 2.14, "quadrupole_splitting_mm_per_s": 0}}}, "ground_state": {"method": "r²SCAN", "program": "dft", "energy_above_hull_meV_per_atom": 30, "magnetic_order": "none"}, "notes_on_the_results": {"notes": ["By Löwdin's projections, Sn's valence shell holds 1.53 s and 3.17 p electrons. These counts move charge from anions to cations, so they compare only between sites with like neighbours, and to about 0.03 electron. In a few test crystals an s electron was worth about +3.6 mm/s of shift, and a p electron −0.4.", "The remaining notes are on the crystal's structure and ground state.", "In r²SCAN, a gap as narrow as this crystal's is often half the real one, or less.", "Spin–orbit coupling takes the ground state's density of states at the Fermi level from 0.00 to 0.03 per eV per atom."]}, "run_times": {"this_property": ["r²SCAN single point with electric field gradients (4 atoms, 7×7×7 k-mesh): 12 s on 4 vCPUs (Intel Xeon).", "r²SCAN single point (4 atoms, 7×7×7 k-mesh): 7 s on 4 vCPUs (Intel Xeon).", "Together these used 76 vCPU-seconds."]}}